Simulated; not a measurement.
{"formula": "CsPt(HF2)F4", "space_group": "C2", "property": "band gap", "method": {"name": "HSE06, without phonons or spin–orbit coupling, but for the values that name the coupling", "program": "dft", "known_error": "We have no test on such crystals, and in our tests on nine compounds of Pd, Pt or Ir without moments, none an oxide, fluoride or chloride, HSE06 missed the measured gap by 0.3 eV on average, either way."}, "notes": ["If this gap lies between the filled and the empty d levels of Pt, excitations within that shell can absorb light far below it.", "HSE06's band edges were sought on its k-mesh, at points where the ground state's bands lie at or near their edges, and where its own levels pointed to a narrower gap. So a place that symmetry doesn't fix is usually taken from those bands, and is only rough.", "The change that spin–orbit coupling makes to the gap is from HSE06 made self-consistent with it.", "Coordinates of k are in the reciprocal axes of the conventional cell."], "values": {"band_gap_eV": 4.5, "gap_type": "indirect", "valence_top_at": "zone-boundary point k = (0.5, 0.5, −0.5)", "conduction_bottom_at": "zone-boundary point k = (0, 0, 0.5)", "least_direct_gap_eV": 4.55, "least_direct_gap_at": "near k = (0.53, 0, −0.51)", "band_gap_with_spin_orbit_eV": 4.34, "least_direct_gap_with_spin_orbit_eV": 4.39}, "structure": {"cell": {"a": 8.023, "b": 8.537, "c": 4.82, "beta": 115.46}, "sites": [["Cs", "2a", 0, 0, 0], ["Pt", "2a", 0, 0.4846, 0], ["H", "2b", 0, 0.6408, 0.5], ["F", "4c", 0.0725, 0.6479, 0.7633], ["F", "4c", 0.0776, 0.3288, 0.802], ["F", "4c", 0.2472, 0.4866, 0.3309]], "relaxed_in": "r²SCAN", "starting_structure": "a calculated one from the Alexandria database"}, "ground_state": {"method": "r²SCAN", "program": "dft", "energy_above_hull_meV_per_atom": 32, "band_gap_eV": 2.8, "band_gap_with_spin_orbit_eV": 2.63, "magnetic_order": "none"}, "notes_on_the_results": {"notes": ["The remaining notes are on the crystal's structure and ground state.", "The crystal's relaxation began in space group P1 with 9 atoms in the primitive cell, and ended within 0.03 Å of the higher symmetry of space group C2."]}, "run_times": {"this_property": ["HSE06 single point with band energies, 2 runs (9 atoms): 15 s (36 k-points, bands at 3 k-points) and 25 s (75 k-points, bands at 9 k-points) on 16 vCPUs (Intel Xeon).", "HSE06+SOC single point with band energies (9 atoms, 36 k-points, bands at 3 k-points): 2.0 min on 16 vCPUs (Intel Xeon).", "Together these used 43 vCPU-minutes."]}}